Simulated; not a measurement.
{"formula": "Sc2MgAl", "space_group": "P4/mmm", "property": "relaxed structure and formation energy", "method": {"name": "r²SCAN", "program": "dft", "known_error": "On alloys and other crystals with few anions or none in our tests, it missed measured formation enthalpies by 0.05 eV per atom and volumes by 1.5% on average. Its competing phases and elements may have used any of our builds. Put on one zero, their energies agreed within 0.13 meV per atom in nine of ten, but about one magnetic run in fifty ended in another state."}, "notes": ["A learned potential took the relaxation's first steps, and DFT finished it. No distortion of lower symmetry was looked for, except any that an order of spins or orbitals brings, so the crystal may be unstable against one.", "The hull is built from a list of measured and predicted phases of these elements, in the same method. Most of those were relaxed by a learned potential and then loosely by DFT, which in a few left the potential's cell as it was.", "In our tests the cohesive energies of 22 transition metals missed by 0.4 eV per atom on average, and a compound carries its elements' errors in proportion.", "The states at the Fermi level are averaged over about 0.1 eV.", "The formation energy is relative to hcp Sc (ferromagnetic in r²SCAN, unlike the real metal; the moments lower that metal by about 40 meV per Sc atom), hcp Mg and fcc Al."], "structure": {"cell": {"a": 4.876, "c": 3.516}, "sites": [["Sc", "2e", 0, 0.5, 0.5], ["Mg", "1a", 0, 0, 0], ["Al", "1c", 0.5, 0.5, 0]], "relaxed_in": "r²SCAN", "before_relaxation": {"source": "a calculated one from the Open Quantum Materials Database", "space_group": "P4/mmm", "cell": {"a": 4.878, "c": 3.51}, "sites": [["Sc", "2e", 0, 0.5, 0.5], ["Mg", "1a", 0, 0, 0], ["Al", "1c", 0.5, 0.5, 0]]}}, "values": {"formation_energy_eV_per_atom": -0.28, "energy_above_hull_meV_per_atom": 20, "cohesive_energy_eV_per_atom": 3.62, "band_gap_eV": 0.0, "states_at_fermi_level_per_eV_per_atom": 0.68, "unenhanced_sommerfeld_coefficient_mJ_per_K2_per_mol_of_atoms": 1.59, "density_g_per_cm3": 2.81, "volume_Å3_per_atom": 20.9, "magnetic_order": "none", "dimensions_of_bonding": 3, "is_polar": false, "nearest_neighbours_Å": {"Sc–Al": 3.01, "Sc–Mg": 3.01}, "neighbours": {"Sc": "4 Mg at 3.01 Å, 4 Al at 3.01 Å and 6 Sc (4 at 3.45 and 2 at 3.52 Å)", "Mg": "8 Sc at 3.01 Å, 4 Al at 3.45 Å and 2 Mg at 3.52 Å", "Al": "8 Sc at 3.01 Å and 4 Mg at 3.45 Å"}, "shortest_distances_of_other_pairs_Å": {"Al–Al": 3.52}, "lowest_mixture_of_other_formulas": [{"formula": "Sc3MgAl2", "space_group": "P-3m1", "share_of_atoms": 0.6, "formation_energy_eV_per_atom": -0.37, "structure_is_from": "our own calculations"}, {"formula": "Sc4Mg3Al", "space_group": "P4/mmm", "share_of_atoms": 0.4, "formation_energy_eV_per_atom": -0.163, "structure_is_by_analogy": true}], "energy_above_that_mixture_meV_per_atom": 7}, "notes_on_the_results": {"notes": ["The crystal lies 20 meV per atom above another structure of this formula, one from the Materials Project in space group Fm-3m. That structure has a formation energy of −0.300 eV per atom and 20.8 Å³ per atom, and is listed with 4 atoms in its primitive cell. On its own mesh of k-points, that structure's gap is zero in r²SCAN.", "No lower state came from starting with parallel or opposed spins."]}, "run_times": {"relaxation_and_ground_state": ["The learned potential PET-MAD, first guess at the structure, which DFT may not use (4 atoms): 13 s on 4 vCPUs (AMD EPYC).", "r²SCAN single point, 12 runs: from 5 s (4 atoms, 384 k-points, light settings) to 12 s (8 atoms, 180 k-points, spin-polarised, light settings) on 4 vCPUs (AMD EPYC), summing to 88 s.", "r²SCAN relaxation (4 atoms, 432 k-points, 4 steps): 9 s on 4 vCPUs (AMD EPYC).", "r²SCAN relaxation (4 atoms, 2,560 k-points, 5 steps): 9 s on 16 vCPUs (AMD EPYC).", "r²SCAN single point with band energies (4 atoms, 504 k-points, bands at 249 k-points): 8 s on 4 vCPUs (AMD EPYC).", "Together these used 10 vCPU-minutes."]}}